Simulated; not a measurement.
{"material": "amorphous Ho₀.₆Sc₀.₄O₁.₅ on 4H-SiC", "family": "amorphous insulators on GaN and silicon carbide", "design": {"channel": "4H-SiC", "host": "Ho", "guest": "Sc", "share": 0.4, "nitrogen": 0}, "what": "one cell of amorphous Ho₀.₆Sc₀.₄O₁.₅", "formula": "Ho24Sc16O60", "method": "Quenched from the melt with the learned potential PET-MAD, which also gave the vibrations, and relaxed with its cell in r²SCAN (our DFT code). The gap with vibrations is from one snapshot, so its difference from the gap at rest is noisy. A gap is at Γ. It passes over one filled level for every 20 anions, and up to as many empty ones that are spread over fewer than ten atoms. The optical permittivity is from r²SCAN in VASP.", "check_against_measurements": {"summary": "Barriers for holes were compared with 18 photoemission values from three groups, mostly of simple oxides on GaN. A change of insulator within one group's values was 0.63 eV off, against 1.03 eV for predicting no change, but among the metal oxides alone it was hardly better than predicting no change. Barriers for electrons failed the same check (1.6 eV off, no better than no change), and oxynitrides, the interface's own dipole and the other properties are unchecked.", "properties": {"barrier for holes": {"bar": "missed, with an error in a change of 0.63 eV, where 0.5 was allowed and predicting no change gives 1.03", "least_change_taken_as_resolved": "0.65 eV"}}, "failed": {"barrier for electrons": "an error in a change of 1.63 eV, against a bar of 0.50 and 1.60 for predicting no change"}}, "known_limit": "Against 12 measured cases on GaN and SiC, ten of this method's conduction edges were within about 0.8 eV, as often high as low. MgO's was about 3 eV too low, and that of an oxide of Al and Ti 1.5 eV too high. So a change in the barrier for electrons between insulators was no better than predicting none. Where our DFT code holds a lanthanide's 4f shell in the core, it uses pslibrary's PAW files with an added f projector. That projector was set by agreement with VASP, so a repeat in VASP isn't wholly independent.", "caveats": ["The learned potential treated Ho as Y. DFT has Ho with its 4f shell in the core, so the edges leave out any 4f levels.", "By our own rule, a cell is partly crystallised if its cations' strongest Bragg peak is over half a perfect crystal's. Glassy ones have 0.15 to 0.4 of it, and some lie between.", "The hybrid's gaps of these glasses can miss those of real films by about 2 eV either way. Silica's is 9.9 eV against a measured 8.9 (Afanas'ev and Stesmans, 2000), and MgO's barriers on GaN are 2.3 eV for holes and 0.1 for electrons, against a measured 1.2 and 2.8 (Supardan and colleagues, 2019)."], "quench_ps": 14.7, "partly_crystallised": false, "density_g_cm3": 6.92, "optical_permittivity_zz": 4.014, "gap_ev": {"r2scan": 4.254, "hse06": 5.282, "dielectric_dependent_pbe0": 6.013, "dielectric_dependent_pbe0_with_vibrations": 5.929}, "cations": {"Ho": {"anions_around": 6.667, "median_bond_angstrom": 2.283}, "Sc": {"anions_around": 5.688, "median_bond_angstrom": 2.1}}, "largest_force_left_ev_angstrom": 0.026, "structure_from_learned_potential": {"lattice_angstrom": [[11.206, 0.0, 0.0], [0.0, 11.206, 0.0], [0.0, 0.0, 11.206]], "sites_fractional": [["O", 0.3095, 0.4572, 0.7848], ["Ho", 0.5888, 0.1305, 0.2201], ["Ho", 0.4275, 0.8134, 0.5593], ["Ho", 0.1282, 0.8886, 0.9861], ["O", 0.6324, 0.4613, 0.4617], ["O", 0.029, 0.1965, 0.4255], ["O", 0.2689, 0.7337, 0.2756], ["Ho", 0.0015, 0.8022, 0.6541], ["Ho", 0.1977, 0.5689, 0.6734], ["Sc", 0.2705, 0.2115, 0.2225], ["O", 0.5236, 0.7182, 0.1504], ["O", 0.0947, 0.7779, 0.8251], ["Ho", 0.8364, 0.0632, 0.8147], ["Sc", 0.3675, 0.1274, 0.9671], ["O", 0.431, 0.5072, 0.9897], ["O", 0.8992, 0.5372, 0.0905], ["O", 0.8402, 0.9168, 0.6773], ["O", 0.8414, 0.2373, 0.9133], ["Ho", 0.6637, 0.2918, 0.5679], ["O", 0.5418, 0.4001, 0.7108], ["Sc", 0.5711, 0.805, 0.3], ["Ho", 0.0026, 0.6249, 0.9421], ["O", 0.8213, 0.5818, 0.3792], ["O", 0.9561, 0.0006, 0.975], ["O", 0.5866, 0.2555, 0.0424], ["Sc", 0.9672, 0.5615, 0.4923], ["O", 0.2089, 0.3734, 0.3136], ["Sc", 0.8859, 0.1846, 0.3144], ["O", 0.8089, 0.3744, 0.6794], ["Ho", 0.5162, 0.8747, 0.019], ["O", 0.7831, 0.139, 0.1656], ["O", 0.1007, 0.2269, 0.1498], ["Sc", 0.6849, 0.643, 0.5014], ["O", 0.8892, 0.3499, 0.2323], ["O", 0.7089, 0.9432, 0.9253], ["O", 0.8951, 0.007, 0.3752], ["O", 0.0097, 0.1367, 0.7584], ["Ho", 0.807, 0.9463, 0.0961], ["O", 0.104, 0.9486, 0.5689], ["O", 0.3561, 0.6853, 0.6866], ["O", 0.4319, 0.2086, 0.8093], ["Sc", 0.0788, 0.0241, 0.4043], ["Ho", 0.1863, 0.0678, 0.7024], ["O", 0.4631, 0.256, 0.5318], ["Sc", 0.376, 0.324, 0.6776], ["O", 0.0012, 0.5323, 0.7666], ["Ho", 0.4515, 0.4205, 0.4056], ["O", 0.2089, 0.2478, 0.6445], ["O", 0.4228, 0.9141, 0.3752], ["Ho", 0.7003, 0.8012, 0.7794], ["O", 0.3721, 0.0157, 0.6154], ["O", 0.4519, 0.9912, 0.8827], ["Sc", 0.8004, 0.5422, 0.7511], ["O", 0.0151, 0.769, 0.0803], ["O", 0.0482, 0.564, 0.3192], ["O", 0.646, 0.6313, 0.6839], ["O", 0.8209, 0.6774, 0.8763], ["O", 0.5662, 0.7214, 0.906], ["O", 0.6517, 0.4553, 0.1749], ["Ho", 0.0643, 0.42, 0.1816], ["O", 0.5155, 0.686, 0.441], ["O", 0.7028, 0.4638, 0.9102], ["O", 0.2054, 0.0686, 0.9102], ["O", 0.601, 0.0797, 0.42], ["O", 0.6699, 0.1437, 0.7143], ["Ho", 0.6832, 0.6205, 0.0408], ["Ho", 0.3426, 0.6473, 0.1138], ["Ho", 0.7819, 0.336, 0.0671], ["Sc", 0.5096, 0.047, 0.7302], ["O", 0.0594, 0.4237, 0.5536], ["Ho", 0.2284, 0.5826, 0.3766], ["Sc", 0.4214, 0.0908, 0.4557], ["O", 0.3118, 0.8389, 0.0578], ["Ho", 0.4845, 0.5745, 0.7938], ["O", 0.1722, 0.5404, 0.0473], ["Ho", 0.9213, 0.686, 0.2246], ["O", 0.0994, 0.3451, 0.8999], ["O", 0.3052, 0.4646, 0.5306], ["Ho", 0.7424, 0.9685, 0.5002], ["Sc", 0.7498, 0.4311, 0.3246], ["O", 0.7649, 0.7614, 0.1497], ["Ho", 0.0009, 0.3332, 0.7237], ["O", 0.2581, 0.1365, 0.3924], ["O", 0.1371, 0.9661, 0.2459], ["O", 0.759, 0.2658, 0.4038], ["O", 0.712, 0.8054, 0.4147], ["O", 0.612, 0.9464, 0.1759], ["O", 0.3268, 0.2899, 0.0548], ["Sc", 0.2569, 0.4164, 0.9489], ["O", 0.3897, 0.5104, 0.2457], ["O", 0.3809, 0.0681, 0.1441], ["O", 0.5841, 0.8984, 0.6446], ["Ho", 0.6265, 0.2931, 0.8484], ["Sc", 0.4789, 0.389, 0.1229], ["Ho", 0.0464, 0.1755, 0.9722], ["O", 0.8601, 0.6586, 0.6029], ["Sc", 0.2977, 0.9081, 0.2342], ["O", 0.4562, 0.2722, 0.2722], ["O", 0.1082, 0.673, 0.532], ["Sc", 0.166, 0.2975, 0.4718]]}, "structure_after_r2scan": {"lattice_angstrom": [[10.606, -0.154, 0.195], [-0.154, 11.463, -0.196], [0.195, -0.196, 11.138]], "sites_fractional": [["O", 0.2904, 0.4576, 0.7857], ["Ho", 0.6055, 0.15, 0.1885], ["Ho", 0.4463, 0.8099, 0.5627], ["Ho", 0.1412, 0.8932, 0.9745], ["O", 0.625, 0.4476, 0.4526], ["O", 0.9985, 0.1934, 0.4426], ["O", 0.2503, 0.7451, 0.2587], ["Ho", 0.0125, 0.8045, 0.6515], ["Ho", 0.1853, 0.56, 0.6691], ["Sc", 0.2619, 0.1803, 0.2338], ["O", 0.5266, 0.7272, 0.1501], ["O", 0.0993, 0.7765, 0.8207], ["Ho", 0.8313, 0.0587, 0.8383], ["Sc", 0.3919, 0.1416, 0.9642], ["O", 0.4227, 0.5016, 0.9845], ["O", 0.8874, 0.5611, 0.0862], ["O", 0.8483, 0.9166, 0.6911], ["O", 0.8307, 0.2495, 0.8901], ["Ho", 0.6588, 0.2734, 0.5418], ["O", 0.5362, 0.4046, 0.7084], ["Sc", 0.6012, 0.8143, 0.2868], ["Ho", 0.0065, 0.6376, 0.94], ["O", 0.8178, 0.5835, 0.374], ["O", 0.9702, 0.003, 0.9812], ["O", 0.5581, 0.247, 0.0181], ["Sc", 0.972, 0.5615, 0.4807], ["O", 0.222, 0.3404, 0.3232], ["Sc", 0.8984, 0.1931, 0.2837], ["O", 0.7933, 0.3707, 0.673], ["Ho", 0.5297, 0.8855, 0.0182], ["O", 0.8077, 0.1427, 0.1307], ["O", 0.0774, 0.2055, 0.1826], ["Sc", 0.6637, 0.625, 0.4965], ["O", 0.9057, 0.3677, 0.2284], ["O", 0.7287, 0.9176, 0.9461], ["O", 0.8866, 0.9978, 0.3451], ["O", 0.0119, 0.1364, 0.782], ["Ho", 0.8374, 0.9385, 0.1211], ["O", 0.0917, 0.9588, 0.5657], ["O", 0.3543, 0.6815, 0.6835], ["O", 0.421, 0.2039, 0.7891], ["Sc", 0.0716, 0.0317, 0.4044], ["Ho", 0.1879, 0.0773, 0.7027], ["O", 0.4514, 0.2563, 0.5194], ["Sc", 0.37, 0.3285, 0.6721], ["O", 0.0008, 0.5116, 0.7865], ["Ho", 0.4305, 0.4072, 0.3944], ["O", 0.1854, 0.2551, 0.6559], ["O", 0.431, 0.91, 0.3755], ["Ho", 0.7059, 0.795, 0.7839], ["O", 0.3685, 0.9992, 0.6159], ["O", 0.4909, 0.0111, 0.8892], ["Sc", 0.8016, 0.54, 0.746], ["O", 0.0075, 0.7897, 0.0809], ["O", 0.0737, 0.559, 0.3177], ["O", 0.6411, 0.6306, 0.6794], ["O", 0.8212, 0.6749, 0.8767], ["O", 0.5577, 0.719, 0.9102], ["O", 0.651, 0.4521, 0.1555], ["Ho", 0.1052, 0.4105, 0.1903], ["O", 0.477, 0.6526, 0.439], ["O", 0.712, 0.4686, 0.9077], ["O", 0.2192, 0.0678, 0.9077], ["O", 0.6075, 0.0811, 0.4927], ["O", 0.6858, 0.142, 0.7142], ["Ho", 0.6866, 0.6268, 0.0423], ["Ho", 0.3433, 0.6526, 0.1022], ["Ho", 0.8325, 0.3735, 0.0378], ["Sc", 0.5193, 0.0508, 0.7206], ["O", 0.0367, 0.4264, 0.56], ["Ho", 0.2657, 0.6214, 0.3852], ["Sc", 0.4198, 0.0761, 0.4627], ["O", 0.32, 0.8385, 0.0477], ["Ho", 0.475, 0.5759, 0.7913], ["O", 0.1678, 0.5577, 0.0431], ["Ho", 0.9429, 0.6797, 0.2256], ["O", 0.0484, 0.3585, 0.9766], ["O", 0.2923, 0.4532, 0.5348], ["Ho", 0.7539, 0.9636, 0.5202], ["Sc", 0.7431, 0.4289, 0.3054], ["O", 0.7666, 0.7621, 0.1905], ["Ho", 0.9764, 0.3206, 0.7359], ["O", 0.2474, 0.1309, 0.414], ["O", 0.1602, 0.9944, 0.2396], ["O", 0.7232, 0.2524, 0.3473], ["O", 0.6745, 0.802, 0.4538], ["O", 0.6272, 0.9584, 0.1859], ["O", 0.2894, 0.2892, 0.0552], ["Sc", 0.2389, 0.4229, 0.9495], ["O", 0.3655, 0.511, 0.2356], ["O", 0.3986, 0.0656, 0.1384], ["O", 0.5902, 0.8947, 0.6657], ["Ho", 0.6361, 0.3001, 0.8322], ["Sc", 0.4679, 0.3869, 0.1128], ["Ho", 0.0634, 0.1698, 0.9898], ["O", 0.8742, 0.6561, 0.6098], ["Sc", 0.3121, 0.9081, 0.2267], ["O", 0.4568, 0.2712, 0.2548], ["O", 0.1207, 0.6766, 0.5298], ["Sc", 0.1487, 0.2989, 0.4827]]}, "run_times": ["r²SCAN and HSE06 on the channel's crystal in our DFT code (8 atoms): 8 s on 16 vCPUs (Intel Xeon).", "melt, quench and vibrations of the glass with PET-MAD, 6 runs (100 atoms): 1,710 to 2,036 s each on 4 vCPUs (AMD EPYC).", "r²SCAN relaxation of the glass in our DFT code, 6 runs (100 atoms): 147 to 915 s each on 16 vCPUs (AMD EPYC, Intel Xeon).", "levels of the glass in our DFT code, once with HSE06 and twice with dielectric-dependent PBE0, 6 runs (100 atoms): 235 to 449 s each on 16 vCPUs (AMD EPYC, Intel Xeon).", "melt and quench of the insulator on the channel with PET-MAD, 10 runs (275 atoms): 634 to 1,998 s each on 16 vCPUs (AMD EPYC, Intel Xeon).", "r²SCAN relaxation of the stack in our DFT code, 10 runs (371 atoms): 213 to 858 s each on 16 vCPUs (AMD EPYC, Intel Xeon)."]}